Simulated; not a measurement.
{"series": "on several surfaces: YCp₃ binds at X–H and loses Cp as CpH", "what_changes": "the surface", "about": "These values are gathered from the members' own records, and the series may have further members that aren't given here. A pair of members is compared in the methods that have both. The methods disagree on it if two put it in opposite orders, each by more than any stated margin, and it's otherwise too close to tell if one is within that margin. Signs are counted likewise. A percentage is null where the mean size is within the margin. Agreement between methods doesn't show that they're right.", "quantities": [{"quantity": "the barrier from the lowest earlier minimum on the surface to the saddle, in eV", "methods_and_checks": [{"for": ["Si(100)-(2×1), with one H on each dimer atom"], "about": "Plane-wave PAW DFT on slabs in VASP 6.6.1, with no zero-point terms. A learned potential proposed the structures, r²SCAN+rVV10 converged them, and any other method is a single point on those. This sort of step hasn't been checked against measurements. Where 17 of our saddles' energies from the gas were set against experiments, mostly for small molecules on silicon and metals, r²SCAN+rVV10 was off by 0.38 eV on average (70% of their mean size), and too low in 16. On the same structures the error was 0.30 eV (55%) in rev-vdW-DF2, 0.28 eV (51%) in RPBE. These checks, and any counts of repeated searches, are from calculations in our DFT code, another code. On our DFT code's structures for 81 cases, VASP's barriers and energies differed from that code's by a mean 0.016 eV in r²SCAN+rVV10 (1.4% of their mean size), by 0.009 eV or less in HSE06-D3(BJ) and RPBE (under 1%), and by 0.031 eV in rev-vdW-DF2 (3%). In the 38 quickest of 64 cases that were repeated whole, r²SCAN+rVV10's values differed by a median 0.013 eV (1%). But three of those searches ended with another path or site, and had values up to fourfold, or 1.5 eV, apart. RPBE has no dispersion term, so can put a state that dispersion binds, as it does a large adsorbed molecule, far too high. The methods' agreement is therefore also counted without it. A value “on a cluster” is a hybrid's on the slab, corrected to the named method on a cluster that is cut from it, and so isn't independent of that hybrid's."}, {"for": ["hydroxylated α-Al₂O₃(0001), with 15.3 bridging OH per nm²"], "about": "Plane-wave PAW DFT on slabs in VASP 6.6.1, with no zero-point terms. A learned potential proposed the structures, r²SCAN+rVV10 converged them, and any other method is a single point on those. This sort of step missed our check against measurements. Against 4 measured apparent activation energies, of silanes with silica's OH and of water with Al–CH₃, with zero-point terms added, r²SCAN+rVV10 was off by 0.27 eV on average (31% of their mean size), and too low in 2. On the same structures the error was 0.26 eV (30%) in HSE06-D3(BJ), 0.28 eV (33%) in rev-vdW-DF2, 0.48 eV (56%) in RPBE. Of 5 differences over 0.3 eV between those cases, r²SCAN+rVV10 had the right sign in 3, and was off by 0.45 eV (55%) on average. One reference was measured in supercritical CO₂, and one is our slope through two measured rates. No barrier of a metal precursor, or on a nitride, was checked. As a rough test of energies, one molecule's ligand exchanges in r²SCAN+rVV10 released this share of a whole cycle's measured heat, which includes the film's condensation: 72% for Al₂O₃. These checks, and any counts of repeated searches, are from calculations in our DFT code, another code. On our DFT code's structures for 81 cases, VASP's barriers and energies differed from that code's by a mean 0.016 eV in r²SCAN+rVV10 (1.4% of their mean size), by 0.009 eV or less in HSE06-D3(BJ) and RPBE (under 1%), and by 0.031 eV in rev-vdW-DF2 (3%). In the 38 quickest of 64 cases that were repeated whole, r²SCAN+rVV10's values differed by a median 0.013 eV (1%). But three of those searches ended with another path or site, and had values up to fourfold, or 1.5 eV, apart. RPBE has no dispersion term, so can put a state that dispersion binds, as it does a large adsorbed molecule, far too high. The methods' agreement is therefore also counted without it."}, {"for": ["β-Si₃N₄(0001) with 6.0 NH₂ and 6.0 NH per nm²"], "about": "Plane-wave PAW DFT on slabs in VASP 6.6.1, with no zero-point terms. A learned potential proposed the structures, r²SCAN+rVV10 converged them, and any other method is a single point on those. This sort of step missed our check against measurements. Against 4 measured apparent activation energies, of silanes with silica's OH and of water with Al–CH₃, with zero-point terms added, r²SCAN+rVV10 was off by 0.27 eV on average (31% of their mean size), and too low in 2. On the same structures the error was 0.26 eV (30%) in HSE06-D3(BJ), 0.28 eV (33%) in rev-vdW-DF2, 0.48 eV (56%) in RPBE. Of 5 differences over 0.3 eV between those cases, r²SCAN+rVV10 had the right sign in 3, and was off by 0.45 eV (55%) on average. One reference was measured in supercritical CO₂, and one is our slope through two measured rates. No barrier of a metal precursor, or on a nitride, was checked. As a rough test of energies, one molecule's ligand exchanges in r²SCAN+rVV10 released this share of a whole cycle's measured heat, which includes the film's condensation: 72% for Al₂O₃. These checks, and any counts of repeated searches, are from calculations in our DFT code, another code. On our DFT code's structures for 81 cases, VASP's barriers and energies differed from that code's by a mean 0.016 eV in r²SCAN+rVV10 (1.4% of their mean size), by 0.009 eV or less in HSE06-D3(BJ) and RPBE (under 1%), and by 0.031 eV in rev-vdW-DF2 (3%). In the 38 quickest of 64 cases that were repeated whole, r²SCAN+rVV10's values differed by a median 0.013 eV (1%). But three of those searches ended with another path or site, and had values up to fourfold, or 1.5 eV, apart. RPBE has no dispersion term, so can put a state that dispersion binds, as it does a large adsorbed molecule, far too high. The methods' agreement is therefore also counted without it. A value “on a cluster” is a hybrid's on the slab, corrected to the named method on a cluster that is cut from it, and so isn't independent of that hybrid's."}], "members": [{"member": "Si(100)-(2×1), with one H on each dimer atom", "r²SCAN+rVV10": 1.14, "HSE06-D3(BJ)": 1.13, "rev-vdW-DF2": 1.04, "RPBE": 1.39, "ωB97M-V on a cluster": 1.52}, {"member": "hydroxylated α-Al₂O₃(0001), with 15.3 bridging OH per nm²", "r²SCAN+rVV10": 1.04, "HSE06-D3(BJ)": 1.09, "rev-vdW-DF2": 0.98, "RPBE": 2.16}, {"member": "β-Si₃N₄(0001) with 6.0 NH₂ and 6.0 NH per nm²", "r²SCAN+rVV10": 1.72, "HSE06-D3(BJ)": 1.79, "rev-vdW-DF2": 1.62, "RPBE": 1.76, "ωB97M-V on a cluster": 1.95}], "agreement": {"margin": 0.03, "all methods but RPBE and ωB97M-V on a cluster": {"on_each_member's_sign": {"agree": 3, "disagree": 0}, "on_each_pair's_order": {"agree": 3, "disagree": 0}}, "all methods": {"on_each_member's_sign": {"agree": 3, "disagree": 0}, "on_each_pair's_order": {"agree": 1, "disagree": 2}}, "HSE06-D3(BJ) against r²SCAN+rVV10": {"on_each_member's_sign": {"agree": 3, "disagree": 0}, "on_each_pair's_order": {"agree": 3, "disagree": 0}, "mean_difference": 0.0367, "mean_absolute_difference_as_percent_of_the_mean_size": 3.3, "mean_absolute_difference_in_changes_between_members_as_percent_of_their_mean_size": 11.8}, "rev-vdW-DF2 against r²SCAN+rVV10": {"on_each_member's_sign": {"agree": 3, "disagree": 0}, "on_each_pair's_order": {"agree": 3, "disagree": 0}, "mean_difference": -0.0867, "mean_absolute_difference_as_percent_of_the_mean_size": 6.7, "mean_absolute_difference_in_changes_between_members_as_percent_of_their_mean_size": 5.9}, "RPBE against r²SCAN+rVV10": {"on_each_member's_sign": {"agree": 3, "disagree": 0}, "on_each_pair's_order": {"agree": 1, "disagree": 2}, "mean_difference": 0.47, "mean_absolute_difference_as_percent_of_the_mean_size": 36.2, "mean_absolute_difference_in_changes_between_members_as_percent_of_their_mean_size": 158.8}, "ωB97M-V on a cluster against r²SCAN+rVV10": {"on_each_member's_sign": {"agree": 2, "disagree": 0}, "on_each_pair's_order": {"agree": 1, "disagree": 0}, "mean_difference": 0.305, "mean_absolute_difference_as_percent_of_the_mean_size": 21.3, "mean_absolute_difference_in_changes_between_members_as_percent_of_their_mean_size": 25.9}}}, {"quantity": "the largest rise on the whole way from the reactants to the products, any desorption included, in eV", "methods_and_checks": [{"for": ["Si(100)-(2×1), with one H on each dimer atom"], "about": "Plane-wave PAW DFT on slabs in VASP 6.6.1, with no zero-point terms. A learned potential proposed the structures, r²SCAN+rVV10 converged them, and any other method is a single point on those. This sort of step hasn't been checked against measurements. Where 17 of our saddles' energies from the gas were set against experiments, mostly for small molecules on silicon and metals, r²SCAN+rVV10 was off by 0.38 eV on average (70% of their mean size), and too low in 16. On the same structures the error was 0.30 eV (55%) in rev-vdW-DF2, 0.28 eV (51%) in RPBE. These checks, and any counts of repeated searches, are from calculations in our DFT code, another code. On our DFT code's structures for 81 cases, VASP's barriers and energies differed from that code's by a mean 0.016 eV in r²SCAN+rVV10 (1.4% of their mean size), by 0.009 eV or less in HSE06-D3(BJ) and RPBE (under 1%), and by 0.031 eV in rev-vdW-DF2 (3%). In the 38 quickest of 64 cases that were repeated whole, r²SCAN+rVV10's values differed by a median 0.013 eV (1%). But three of those searches ended with another path or site, and had values up to fourfold, or 1.5 eV, apart. RPBE has no dispersion term, so can put a state that dispersion binds, as it does a large adsorbed molecule, far too high. The methods' agreement is therefore also counted without it. A value “on a cluster” is a hybrid's on the slab, corrected to the named method on a cluster that is cut from it, and so isn't independent of that hybrid's."}, {"for": ["hydroxylated α-Al₂O₃(0001), with 15.3 bridging OH per nm²"], "about": "Plane-wave PAW DFT on slabs in VASP 6.6.1, with no zero-point terms. A learned potential proposed the structures, r²SCAN+rVV10 converged them, and any other method is a single point on those. This sort of step missed our check against measurements. Against 4 measured apparent activation energies, of silanes with silica's OH and of water with Al–CH₃, with zero-point terms added, r²SCAN+rVV10 was off by 0.27 eV on average (31% of their mean size), and too low in 2. On the same structures the error was 0.26 eV (30%) in HSE06-D3(BJ), 0.28 eV (33%) in rev-vdW-DF2, 0.48 eV (56%) in RPBE. Of 5 differences over 0.3 eV between those cases, r²SCAN+rVV10 had the right sign in 3, and was off by 0.45 eV (55%) on average. One reference was measured in supercritical CO₂, and one is our slope through two measured rates. No barrier of a metal precursor, or on a nitride, was checked. As a rough test of energies, one molecule's ligand exchanges in r²SCAN+rVV10 released this share of a whole cycle's measured heat, which includes the film's condensation: 72% for Al₂O₃. These checks, and any counts of repeated searches, are from calculations in our DFT code, another code. On our DFT code's structures for 81 cases, VASP's barriers and energies differed from that code's by a mean 0.016 eV in r²SCAN+rVV10 (1.4% of their mean size), by 0.009 eV or less in HSE06-D3(BJ) and RPBE (under 1%), and by 0.031 eV in rev-vdW-DF2 (3%). In the 38 quickest of 64 cases that were repeated whole, r²SCAN+rVV10's values differed by a median 0.013 eV (1%). But three of those searches ended with another path or site, and had values up to fourfold, or 1.5 eV, apart. RPBE has no dispersion term, so can put a state that dispersion binds, as it does a large adsorbed molecule, far too high. The methods' agreement is therefore also counted without it."}, {"for": ["β-Si₃N₄(0001) with 6.0 NH₂ and 6.0 NH per nm²"], "about": "Plane-wave PAW DFT on slabs in VASP 6.6.1, with no zero-point terms. A learned potential proposed the structures, r²SCAN+rVV10 converged them, and any other method is a single point on those. This sort of step missed our check against measurements. Against 4 measured apparent activation energies, of silanes with silica's OH and of water with Al–CH₃, with zero-point terms added, r²SCAN+rVV10 was off by 0.27 eV on average (31% of their mean size), and too low in 2. On the same structures the error was 0.26 eV (30%) in HSE06-D3(BJ), 0.28 eV (33%) in rev-vdW-DF2, 0.48 eV (56%) in RPBE. Of 5 differences over 0.3 eV between those cases, r²SCAN+rVV10 had the right sign in 3, and was off by 0.45 eV (55%) on average. One reference was measured in supercritical CO₂, and one is our slope through two measured rates. No barrier of a metal precursor, or on a nitride, was checked. As a rough test of energies, one molecule's ligand exchanges in r²SCAN+rVV10 released this share of a whole cycle's measured heat, which includes the film's condensation: 72% for Al₂O₃. These checks, and any counts of repeated searches, are from calculations in our DFT code, another code. On our DFT code's structures for 81 cases, VASP's barriers and energies differed from that code's by a mean 0.016 eV in r²SCAN+rVV10 (1.4% of their mean size), by 0.009 eV or less in HSE06-D3(BJ) and RPBE (under 1%), and by 0.031 eV in rev-vdW-DF2 (3%). In the 38 quickest of 64 cases that were repeated whole, r²SCAN+rVV10's values differed by a median 0.013 eV (1%). But three of those searches ended with another path or site, and had values up to fourfold, or 1.5 eV, apart. RPBE has no dispersion term, so can put a state that dispersion binds, as it does a large adsorbed molecule, far too high. The methods' agreement is therefore also counted without it. A value “on a cluster” is a hybrid's on the slab, corrected to the named method on a cluster that is cut from it, and so isn't independent of that hybrid's."}], "members": [{"member": "Si(100)-(2×1), with one H on each dimer atom", "r²SCAN+rVV10": 1.51, "HSE06-D3(BJ)": 1.31, "rev-vdW-DF2": 1.38, "RPBE": 1.94, "ωB97M-V on a cluster": 1.52}, {"member": "hydroxylated α-Al₂O₃(0001), with 15.3 bridging OH per nm²", "r²SCAN+rVV10": 1.04, "HSE06-D3(BJ)": 1.09, "rev-vdW-DF2": 0.98, "RPBE": 2.55}, {"member": "β-Si₃N₄(0001) with 6.0 NH₂ and 6.0 NH per nm²", "r²SCAN+rVV10": 1.75, "HSE06-D3(BJ)": 1.79, "rev-vdW-DF2": 1.62, "RPBE": 2.6, "ωB97M-V on a cluster": 1.95}], "agreement": {"margin": 0.03, "all methods but RPBE and ωB97M-V on a cluster": {"on_each_member's_sign": {"agree": 3, "disagree": 0}, "on_each_pair's_order": {"agree": 3, "disagree": 0}}, "all methods": {"on_each_member's_sign": {"agree": 3, "disagree": 0}, "on_each_pair's_order": {"agree": 2, "disagree": 1}}, "HSE06-D3(BJ) against r²SCAN+rVV10": {"on_each_member's_sign": {"agree": 3, "disagree": 0}, "on_each_pair's_order": {"agree": 3, "disagree": 0}, "mean_difference": -0.0367, "mean_absolute_difference_as_percent_of_the_mean_size": 6.7, "mean_absolute_difference_in_changes_between_members_as_percent_of_their_mean_size": 35.2}, "rev-vdW-DF2 against r²SCAN+rVV10": {"on_each_member's_sign": {"agree": 3, "disagree": 0}, "on_each_pair's_order": {"agree": 3, "disagree": 0}, "mean_difference": -0.107, "mean_absolute_difference_as_percent_of_the_mean_size": 7.4, "mean_absolute_difference_in_changes_between_members_as_percent_of_their_mean_size": 9.9}, "RPBE against r²SCAN+rVV10": {"on_each_member's_sign": {"agree": 3, "disagree": 0}, "on_each_pair's_order": {"agree": 2, "disagree": 1}, "mean_difference": 0.93, "mean_absolute_difference_as_percent_of_the_mean_size": 64.9, "mean_absolute_difference_in_changes_between_members_as_percent_of_their_mean_size": 152.1}, "ωB97M-V on a cluster against r²SCAN+rVV10": {"on_each_member's_sign": {"agree": 2, "disagree": 0}, "on_each_pair's_order": {"agree": 1, "disagree": 0}, "mean_difference": 0.105, "mean_absolute_difference_as_percent_of_the_mean_size": 6.4, "mean_absolute_difference_in_changes_between_members_as_percent_of_their_mean_size": 79.2}}}, {"quantity": "the saddle's energy from the gas, in eV", "methods_and_checks": [{"for": ["Si(100)-(2×1), with one H on each dimer atom"], "about": "Plane-wave PAW DFT on slabs in VASP 6.6.1, with no zero-point terms. A learned potential proposed the structures, r²SCAN+rVV10 converged them, and any other method is a single point on those. This sort of step hasn't been checked against measurements. Where 17 of our saddles' energies from the gas were set against experiments, mostly for small molecules on silicon and metals, r²SCAN+rVV10 was off by 0.38 eV on average (70% of their mean size), and too low in 16. On the same structures the error was 0.30 eV (55%) in rev-vdW-DF2, 0.28 eV (51%) in RPBE. These checks, and any counts of repeated searches, are from calculations in our DFT code, another code. On our DFT code's structures for 81 cases, VASP's barriers and energies differed from that code's by a mean 0.016 eV in r²SCAN+rVV10 (1.4% of their mean size), by 0.009 eV or less in HSE06-D3(BJ) and RPBE (under 1%), and by 0.031 eV in rev-vdW-DF2 (3%). In the 38 quickest of 64 cases that were repeated whole, r²SCAN+rVV10's values differed by a median 0.013 eV (1%). But three of those searches ended with another path or site, and had values up to fourfold, or 1.5 eV, apart. RPBE has no dispersion term, so can put a state that dispersion binds, as it does a large adsorbed molecule, far too high. The methods' agreement is therefore also counted without it. A value “on a cluster” is a hybrid's on the slab, corrected to the named method on a cluster that is cut from it, and so isn't independent of that hybrid's."}, {"for": ["hydroxylated α-Al₂O₃(0001), with 15.3 bridging OH per nm²"], "about": "Plane-wave PAW DFT on slabs in VASP 6.6.1, with no zero-point terms. A learned potential proposed the structures, r²SCAN+rVV10 converged them, and any other method is a single point on those. This sort of step missed our check against measurements. Against 4 measured apparent activation energies, of silanes with silica's OH and of water with Al–CH₃, with zero-point terms added, r²SCAN+rVV10 was off by 0.27 eV on average (31% of their mean size), and too low in 2. On the same structures the error was 0.26 eV (30%) in HSE06-D3(BJ), 0.28 eV (33%) in rev-vdW-DF2, 0.48 eV (56%) in RPBE. Of 5 differences over 0.3 eV between those cases, r²SCAN+rVV10 had the right sign in 3, and was off by 0.45 eV (55%) on average. One reference was measured in supercritical CO₂, and one is our slope through two measured rates. No barrier of a metal precursor, or on a nitride, was checked. As a rough test of energies, one molecule's ligand exchanges in r²SCAN+rVV10 released this share of a whole cycle's measured heat, which includes the film's condensation: 72% for Al₂O₃. These checks, and any counts of repeated searches, are from calculations in our DFT code, another code. On our DFT code's structures for 81 cases, VASP's barriers and energies differed from that code's by a mean 0.016 eV in r²SCAN+rVV10 (1.4% of their mean size), by 0.009 eV or less in HSE06-D3(BJ) and RPBE (under 1%), and by 0.031 eV in rev-vdW-DF2 (3%). In the 38 quickest of 64 cases that were repeated whole, r²SCAN+rVV10's values differed by a median 0.013 eV (1%). But three of those searches ended with another path or site, and had values up to fourfold, or 1.5 eV, apart. RPBE has no dispersion term, so can put a state that dispersion binds, as it does a large adsorbed molecule, far too high. The methods' agreement is therefore also counted without it."}, {"for": ["β-Si₃N₄(0001) with 6.0 NH₂ and 6.0 NH per nm²"], "about": "Plane-wave PAW DFT on slabs in VASP 6.6.1, with no zero-point terms. A learned potential proposed the structures, r²SCAN+rVV10 converged them, and any other method is a single point on those. This sort of step missed our check against measurements. Against 4 measured apparent activation energies, of silanes with silica's OH and of water with Al–CH₃, with zero-point terms added, r²SCAN+rVV10 was off by 0.27 eV on average (31% of their mean size), and too low in 2. On the same structures the error was 0.26 eV (30%) in HSE06-D3(BJ), 0.28 eV (33%) in rev-vdW-DF2, 0.48 eV (56%) in RPBE. Of 5 differences over 0.3 eV between those cases, r²SCAN+rVV10 had the right sign in 3, and was off by 0.45 eV (55%) on average. One reference was measured in supercritical CO₂, and one is our slope through two measured rates. No barrier of a metal precursor, or on a nitride, was checked. As a rough test of energies, one molecule's ligand exchanges in r²SCAN+rVV10 released this share of a whole cycle's measured heat, which includes the film's condensation: 72% for Al₂O₃. These checks, and any counts of repeated searches, are from calculations in our DFT code, another code. On our DFT code's structures for 81 cases, VASP's barriers and energies differed from that code's by a mean 0.016 eV in r²SCAN+rVV10 (1.4% of their mean size), by 0.009 eV or less in HSE06-D3(BJ) and RPBE (under 1%), and by 0.031 eV in rev-vdW-DF2 (3%). In the 38 quickest of 64 cases that were repeated whole, r²SCAN+rVV10's values differed by a median 0.013 eV (1%). But three of those searches ended with another path or site, and had values up to fourfold, or 1.5 eV, apart. RPBE has no dispersion term, so can put a state that dispersion binds, as it does a large adsorbed molecule, far too high. The methods' agreement is therefore also counted without it. A value “on a cluster” is a hybrid's on the slab, corrected to the named method on a cluster that is cut from it, and so isn't independent of that hybrid's."}], "members": [{"member": "Si(100)-(2×1), with one H on each dimer atom", "r²SCAN+rVV10": 0.49, "HSE06-D3(BJ)": 0.34, "rev-vdW-DF2": 0.38, "RPBE": 1.94, "ωB97M-V on a cluster": 0.75}, {"member": "hydroxylated α-Al₂O₃(0001), with 15.3 bridging OH per nm²", "r²SCAN+rVV10": 0.01, "HSE06-D3(BJ)": -0.13, "rev-vdW-DF2": 0.14, "RPBE": 2.55}, {"member": "β-Si₃N₄(0001) with 6.0 NH₂ and 6.0 NH per nm²", "r²SCAN+rVV10": 0.63, "HSE06-D3(BJ)": 0.64, "rev-vdW-DF2": 0.71, "RPBE": 2.6, "ωB97M-V on a cluster": 0.77}], "agreement": {"margin": 0.03, "all methods but RPBE and ωB97M-V on a cluster": {"on_each_member's_sign": {"agree": 2, "disagree": 1}, "on_each_pair's_order": {"agree": 3, "disagree": 0}}, "all methods": {"on_each_member's_sign": {"agree": 2, "disagree": 1}, "on_each_pair's_order": {"agree": 1, "disagree": 1, "too_close_to_tell": 1}}, "HSE06-D3(BJ) against r²SCAN+rVV10": {"on_each_member's_sign": {"agree": 2, "disagree": 0, "too_close_to_tell": 1}, "on_each_pair's_order": {"agree": 3, "disagree": 0}, "mean_difference": -0.0933, "mean_absolute_difference_as_percent_of_the_mean_size": 26.5, "mean_absolute_difference_in_changes_between_members_as_percent_of_their_mean_size": 25.8}, "rev-vdW-DF2 against r²SCAN+rVV10": {"on_each_member's_sign": {"agree": 2, "disagree": 0, "too_close_to_tell": 1}, "on_each_pair's_order": {"agree": 3, "disagree": 0}, "mean_difference": 0.0333, "mean_absolute_difference_as_percent_of_the_mean_size": 28.3, "mean_absolute_difference_in_changes_between_members_as_percent_of_their_mean_size": 38.7}, "RPBE against r²SCAN+rVV10": {"on_each_member's_sign": {"agree": 2, "disagree": 0, "too_close_to_tell": 1}, "on_each_pair's_order": {"agree": 2, "disagree": 1}, "mean_difference": 1.99, "mean_absolute_difference_as_percent_of_the_mean_size": 527.4, "mean_absolute_difference_in_changes_between_members_as_percent_of_their_mean_size": 175.8}, "ωB97M-V on a cluster against r²SCAN+rVV10": {"on_each_member's_sign": {"agree": 2, "disagree": 0}, "on_each_pair's_order": {"agree": 0, "disagree": 0, "too_close_to_tell": 1}, "mean_difference": 0.2, "mean_absolute_difference_as_percent_of_the_mean_size": 35.7, "mean_absolute_difference_in_changes_between_members_as_percent_of_their_mean_size": 85.7}}}, {"quantity": "the adsorption energy, in eV", "methods_and_checks": [{"for": ["Si(100)-(2×1), with one H on each dimer atom"], "about": "Plane-wave PAW DFT on slabs in VASP 6.6.1, with no zero-point terms. A learned potential proposed the structures, r²SCAN+rVV10 converged them, and any other method is a single point on those. This sort of step hasn't been checked against measurements. Where 17 of our saddles' energies from the gas were set against experiments, mostly for small molecules on silicon and metals, r²SCAN+rVV10 was off by 0.38 eV on average (70% of their mean size), and too low in 16. On the same structures the error was 0.30 eV (55%) in rev-vdW-DF2, 0.28 eV (51%) in RPBE. These checks, and any counts of repeated searches, are from calculations in our DFT code, another code. On our DFT code's structures for 81 cases, VASP's barriers and energies differed from that code's by a mean 0.016 eV in r²SCAN+rVV10 (1.4% of their mean size), by 0.009 eV or less in HSE06-D3(BJ) and RPBE (under 1%), and by 0.031 eV in rev-vdW-DF2 (3%). In the 38 quickest of 64 cases that were repeated whole, r²SCAN+rVV10's values differed by a median 0.013 eV (1%). But three of those searches ended with another path or site, and had values up to fourfold, or 1.5 eV, apart. RPBE has no dispersion term, so can put a state that dispersion binds, as it does a large adsorbed molecule, far too high. The methods' agreement is therefore also counted without it. A value “on a cluster” is a hybrid's on the slab, corrected to the named method on a cluster that is cut from it, and so isn't independent of that hybrid's."}, {"for": ["hydroxylated α-Al₂O₃(0001), with 15.3 bridging OH per nm²"], "about": "Plane-wave PAW DFT on slabs in VASP 6.6.1, with no zero-point terms. A learned potential proposed the structures, r²SCAN+rVV10 converged them, and any other method is a single point on those. This sort of step missed our check against measurements. Against 4 measured apparent activation energies, of silanes with silica's OH and of water with Al–CH₃, with zero-point terms added, r²SCAN+rVV10 was off by 0.27 eV on average (31% of their mean size), and too low in 2. On the same structures the error was 0.26 eV (30%) in HSE06-D3(BJ), 0.28 eV (33%) in rev-vdW-DF2, 0.48 eV (56%) in RPBE. Of 5 differences over 0.3 eV between those cases, r²SCAN+rVV10 had the right sign in 3, and was off by 0.45 eV (55%) on average. One reference was measured in supercritical CO₂, and one is our slope through two measured rates. No barrier of a metal precursor, or on a nitride, was checked. As a rough test of energies, one molecule's ligand exchanges in r²SCAN+rVV10 released this share of a whole cycle's measured heat, which includes the film's condensation: 72% for Al₂O₃. These checks, and any counts of repeated searches, are from calculations in our DFT code, another code. On our DFT code's structures for 81 cases, VASP's barriers and energies differed from that code's by a mean 0.016 eV in r²SCAN+rVV10 (1.4% of their mean size), by 0.009 eV or less in HSE06-D3(BJ) and RPBE (under 1%), and by 0.031 eV in rev-vdW-DF2 (3%). In the 38 quickest of 64 cases that were repeated whole, r²SCAN+rVV10's values differed by a median 0.013 eV (1%). But three of those searches ended with another path or site, and had values up to fourfold, or 1.5 eV, apart. RPBE has no dispersion term, so can put a state that dispersion binds, as it does a large adsorbed molecule, far too high. The methods' agreement is therefore also counted without it."}, {"for": ["β-Si₃N₄(0001) with 6.0 NH₂ and 6.0 NH per nm²"], "about": "Plane-wave PAW DFT on slabs in VASP 6.6.1, with no zero-point terms. A learned potential proposed the structures, r²SCAN+rVV10 converged them, and any other method is a single point on those. This sort of step missed our check against measurements. Against 4 measured apparent activation energies, of silanes with silica's OH and of water with Al–CH₃, with zero-point terms added, r²SCAN+rVV10 was off by 0.27 eV on average (31% of their mean size), and too low in 2. On the same structures the error was 0.26 eV (30%) in HSE06-D3(BJ), 0.28 eV (33%) in rev-vdW-DF2, 0.48 eV (56%) in RPBE. Of 5 differences over 0.3 eV between those cases, r²SCAN+rVV10 had the right sign in 3, and was off by 0.45 eV (55%) on average. One reference was measured in supercritical CO₂, and one is our slope through two measured rates. No barrier of a metal precursor, or on a nitride, was checked. As a rough test of energies, one molecule's ligand exchanges in r²SCAN+rVV10 released this share of a whole cycle's measured heat, which includes the film's condensation: 72% for Al₂O₃. These checks, and any counts of repeated searches, are from calculations in our DFT code, another code. On our DFT code's structures for 81 cases, VASP's barriers and energies differed from that code's by a mean 0.016 eV in r²SCAN+rVV10 (1.4% of their mean size), by 0.009 eV or less in HSE06-D3(BJ) and RPBE (under 1%), and by 0.031 eV in rev-vdW-DF2 (3%). In the 38 quickest of 64 cases that were repeated whole, r²SCAN+rVV10's values differed by a median 0.013 eV (1%). But three of those searches ended with another path or site, and had values up to fourfold, or 1.5 eV, apart. RPBE has no dispersion term, so can put a state that dispersion binds, as it does a large adsorbed molecule, far too high. The methods' agreement is therefore also counted without it. A value “on a cluster” is a hybrid's on the slab, corrected to the named method on a cluster that is cut from it, and so isn't independent of that hybrid's."}], "members": [{"member": "Si(100)-(2×1), with one H on each dimer atom", "r²SCAN+rVV10": -0.65, "HSE06-D3(BJ)": -0.8, "rev-vdW-DF2": -0.66, "RPBE": 0.55, "ωB97M-V on a cluster": -0.77}, {"member": "hydroxylated α-Al₂O₃(0001), with 15.3 bridging OH per nm²", "note": "In its adsorbed state a ligand has slipped on its centre.", "r²SCAN+rVV10": -1.02, "HSE06-D3(BJ)": -1.23, "rev-vdW-DF2": -0.84, "RPBE": 1.43}, {"member": "β-Si₃N₄(0001) with 6.0 NH₂ and 6.0 NH per nm²", "r²SCAN+rVV10": -1.09, "HSE06-D3(BJ)": -1.15, "rev-vdW-DF2": -0.91, "RPBE": 0.84, "ωB97M-V on a cluster": -1.18}], "agreement": {"margin": 0.03, "all methods but RPBE and ωB97M-V on a cluster": {"on_each_member's_sign": {"agree": 3, "disagree": 0}, "on_each_pair's_order": {"agree": 2, "disagree": 1}}, "all methods": {"on_each_member's_sign": {"agree": 0, "disagree": 3}, "on_each_pair's_order": {"agree": 0, "disagree": 3}}, "HSE06-D3(BJ) against r²SCAN+rVV10": {"on_each_member's_sign": {"agree": 3, "disagree": 0}, "on_each_pair's_order": {"agree": 2, "disagree": 1}, "mean_difference": -0.14, "mean_absolute_difference_as_percent_of_the_mean_size": 15.2, "mean_absolute_difference_in_changes_between_members_as_percent_of_their_mean_size": 34.1}, "rev-vdW-DF2 against r²SCAN+rVV10": {"on_each_member's_sign": {"agree": 3, "disagree": 0}, "on_each_pair's_order": {"agree": 3, "disagree": 0}, "mean_difference": 0.117, "mean_absolute_difference_as_percent_of_the_mean_size": 13.4, "mean_absolute_difference_in_changes_between_members_as_percent_of_their_mean_size": 43.2}, "RPBE against r²SCAN+rVV10": {"on_each_member's_sign": {"agree": 0, "disagree": 3}, "on_each_pair's_order": {"agree": 1, "disagree": 2}, "mean_difference": 1.86, "mean_absolute_difference_as_percent_of_the_mean_size": 202.2, "mean_absolute_difference_in_changes_between_members_as_percent_of_their_mean_size": 284.1}, "ωB97M-V on a cluster against r²SCAN+rVV10": {"on_each_member's_sign": {"agree": 2, "disagree": 0}, "on_each_pair's_order": {"agree": 1, "disagree": 0}, "mean_difference": -0.105, "mean_absolute_difference_as_percent_of_the_mean_size": 12.1, "mean_absolute_difference_in_changes_between_members_as_percent_of_their_mean_size": 6.8}}}, {"quantity": "the reaction energy, in eV", "methods_and_checks": [{"for": ["Si(100)-(2×1), with one H on each dimer atom"], "about": "Plane-wave PAW DFT on slabs in VASP 6.6.1, with no zero-point terms. A learned potential proposed the structures, r²SCAN+rVV10 converged them, and any other method is a single point on those. This sort of step hasn't been checked against measurements. Where 17 of our saddles' energies from the gas were set against experiments, mostly for small molecules on silicon and metals, r²SCAN+rVV10 was off by 0.38 eV on average (70% of their mean size), and too low in 16. On the same structures the error was 0.30 eV (55%) in rev-vdW-DF2, 0.28 eV (51%) in RPBE. These checks, and any counts of repeated searches, are from calculations in our DFT code, another code. On our DFT code's structures for 81 cases, VASP's barriers and energies differed from that code's by a mean 0.016 eV in r²SCAN+rVV10 (1.4% of their mean size), by 0.009 eV or less in HSE06-D3(BJ) and RPBE (under 1%), and by 0.031 eV in rev-vdW-DF2 (3%). In the 38 quickest of 64 cases that were repeated whole, r²SCAN+rVV10's values differed by a median 0.013 eV (1%). But three of those searches ended with another path or site, and had values up to fourfold, or 1.5 eV, apart. RPBE has no dispersion term, so can put a state that dispersion binds, as it does a large adsorbed molecule, far too high. The methods' agreement is therefore also counted without it. A value “on a cluster” is a hybrid's on the slab, corrected to the named method on a cluster that is cut from it, and so isn't independent of that hybrid's."}, {"for": ["hydroxylated α-Al₂O₃(0001), with 15.3 bridging OH per nm²"], "about": "Plane-wave PAW DFT on slabs in VASP 6.6.1, with no zero-point terms. A learned potential proposed the structures, r²SCAN+rVV10 converged them, and any other method is a single point on those. This sort of step missed our check against measurements. Against 4 measured apparent activation energies, of silanes with silica's OH and of water with Al–CH₃, with zero-point terms added, r²SCAN+rVV10 was off by 0.27 eV on average (31% of their mean size), and too low in 2. On the same structures the error was 0.26 eV (30%) in HSE06-D3(BJ), 0.28 eV (33%) in rev-vdW-DF2, 0.48 eV (56%) in RPBE. Of 5 differences over 0.3 eV between those cases, r²SCAN+rVV10 had the right sign in 3, and was off by 0.45 eV (55%) on average. One reference was measured in supercritical CO₂, and one is our slope through two measured rates. No barrier of a metal precursor, or on a nitride, was checked. As a rough test of energies, one molecule's ligand exchanges in r²SCAN+rVV10 released this share of a whole cycle's measured heat, which includes the film's condensation: 72% for Al₂O₃. These checks, and any counts of repeated searches, are from calculations in our DFT code, another code. On our DFT code's structures for 81 cases, VASP's barriers and energies differed from that code's by a mean 0.016 eV in r²SCAN+rVV10 (1.4% of their mean size), by 0.009 eV or less in HSE06-D3(BJ) and RPBE (under 1%), and by 0.031 eV in rev-vdW-DF2 (3%). In the 38 quickest of 64 cases that were repeated whole, r²SCAN+rVV10's values differed by a median 0.013 eV (1%). But three of those searches ended with another path or site, and had values up to fourfold, or 1.5 eV, apart. RPBE has no dispersion term, so can put a state that dispersion binds, as it does a large adsorbed molecule, far too high. The methods' agreement is therefore also counted without it."}, {"for": ["β-Si₃N₄(0001) with 6.0 NH₂ and 6.0 NH per nm²"], "about": "Plane-wave PAW DFT on slabs in VASP 6.6.1, with no zero-point terms. A learned potential proposed the structures, r²SCAN+rVV10 converged them, and any other method is a single point on those. This sort of step missed our check against measurements. Against 4 measured apparent activation energies, of silanes with silica's OH and of water with Al–CH₃, with zero-point terms added, r²SCAN+rVV10 was off by 0.27 eV on average (31% of their mean size), and too low in 2. On the same structures the error was 0.26 eV (30%) in HSE06-D3(BJ), 0.28 eV (33%) in rev-vdW-DF2, 0.48 eV (56%) in RPBE. Of 5 differences over 0.3 eV between those cases, r²SCAN+rVV10 had the right sign in 3, and was off by 0.45 eV (55%) on average. One reference was measured in supercritical CO₂, and one is our slope through two measured rates. No barrier of a metal precursor, or on a nitride, was checked. As a rough test of energies, one molecule's ligand exchanges in r²SCAN+rVV10 released this share of a whole cycle's measured heat, which includes the film's condensation: 72% for Al₂O₃. These checks, and any counts of repeated searches, are from calculations in our DFT code, another code. On our DFT code's structures for 81 cases, VASP's barriers and energies differed from that code's by a mean 0.016 eV in r²SCAN+rVV10 (1.4% of their mean size), by 0.009 eV or less in HSE06-D3(BJ) and RPBE (under 1%), and by 0.031 eV in rev-vdW-DF2 (3%). In the 38 quickest of 64 cases that were repeated whole, r²SCAN+rVV10's values differed by a median 0.013 eV (1%). But three of those searches ended with another path or site, and had values up to fourfold, or 1.5 eV, apart. RPBE has no dispersion term, so can put a state that dispersion binds, as it does a large adsorbed molecule, far too high. The methods' agreement is therefore also counted without it. A value “on a cluster” is a hybrid's on the slab, corrected to the named method on a cluster that is cut from it, and so isn't independent of that hybrid's."}], "members": [{"member": "Si(100)-(2×1), with one H on each dimer atom", "note": "In RPBE another of its products lies lower.", "r²SCAN+rVV10": 0.61, "HSE06-D3(BJ)": 0.29, "rev-vdW-DF2": 0.46, "RPBE": 1.13}, {"member": "hydroxylated α-Al₂O₃(0001), with 15.3 bridging OH per nm²", "r²SCAN+rVV10": -0.74, "HSE06-D3(BJ)": -1.02, "rev-vdW-DF2": -0.74, "RPBE": 0.27}, {"member": "β-Si₃N₄(0001) with 6.0 NH₂ and 6.0 NH per nm²", "r²SCAN+rVV10": 0.35, "HSE06-D3(BJ)": 0.23, "rev-vdW-DF2": 0.38, "RPBE": 1.07}], "agreement": {"margin": 0.03, "all methods but RPBE": {"on_each_member's_sign": {"agree": 3, "disagree": 0}, "on_each_pair's_order": {"agree": 3, "disagree": 0}}, "all methods": {"on_each_member's_sign": {"agree": 2, "disagree": 1}, "on_each_pair's_order": {"agree": 3, "disagree": 0}}, "HSE06-D3(BJ) against r²SCAN+rVV10": {"on_each_member's_sign": {"agree": 3, "disagree": 0}, "on_each_pair's_order": {"agree": 3, "disagree": 0}, "mean_difference": -0.24, "mean_absolute_difference_as_percent_of_the_mean_size": 42.4, "mean_absolute_difference_in_changes_between_members_as_percent_of_their_mean_size": 14.8}, "rev-vdW-DF2 against r²SCAN+rVV10": {"on_each_member's_sign": {"agree": 3, "disagree": 0}, "on_each_pair's_order": {"agree": 3, "disagree": 0}, "mean_difference": -0.04, "mean_absolute_difference_as_percent_of_the_mean_size": 10.6, "mean_absolute_difference_in_changes_between_members_as_percent_of_their_mean_size": 13.3}, "RPBE against r²SCAN+rVV10": {"on_each_member's_sign": {"agree": 2, "disagree": 1}, "on_each_pair's_order": {"agree": 3, "disagree": 0}, "mean_difference": 0.75, "mean_absolute_difference_as_percent_of_the_mean_size": 132.4, "mean_absolute_difference_in_changes_between_members_as_percent_of_their_mean_size": 36.3}}}]}